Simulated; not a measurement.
{"formula": "PtAs2", "space_group": "Pa-3", "property": "relaxed structure and ground state", "method": {"name": "LAK", "program": "VASP 6.6.1", "in_general": "The crystal is relaxed with density functional theory in VASP, a plane-wave PAW code, using LAK, a meta-GGA functional, with spin. DFT starts from a learned potential's guess (PET-MAD or PET-OMat) where that lies near the starting structure, and from the starting structure too where the guess goes far. A few collinear magnetic orders are tried wherever a moment survives, and the relaxation keeps the starting symmetry unless such an order lowers it. All this is at 0 K, for perfectly ordered crystals, without zero-point energy, spin–orbit coupling, a Hubbard U or long-range dispersion forces. VASP gives the energies, forces and stresses, and our own optimiser moves the atoms and the cell, with the stress corrected for the finite cutoff."}, "structure": {"cell": {"a": 6.091}, "sites": [["Pt", "4a", 0, 0, 0], ["As", "8c", 0.3847, 0.3847, 0.3847]], "relaxed_in": "LAK", "starting_structure": "a measured one from the Crystallography Open Database", "before_relaxation": {"space_group": "Pa-3", "cell": {"a": 5.967}, "sites": [["Pt", "4a", 0, 0, 0], ["As", "8c", 0.383, 0.383, 0.383]]}}, "values": {"volume_Å3_per_atom": 18.83, "density_g_per_cm3": 10.14, "formation_energy_eV_per_atom": -0.516, "band_gap_eV": 0.28, "least_direct_gap_eV": 0.96, "magnetic_order": "none"}, "measured": ["Measured at an unlisted temperature: a = 5.967 Å (Stassen and Heyding, Canadian Journal of Chemistry, 1968; COD 9012408). The relaxed volume is 6.4% larger. In the measured cell, the relaxed fractional coordinates put every atom within 0.02 Å of its measured place."], "notes_on_the_results": {"notes": ["Relaxed PtAs₂: space group Pa-3, 12 atoms in the primitive cell, 18.83 Å³ per atom, 10.14 g/cm³", "Neighbours: Pt has 6 As at 2.54 Å [PtAs₆ octahedron, angles 86 to 94°]. As has 1 As at 2.43 Å and 3 Pt at 2.54 Å.", "Formation energy: −0.516 eV per atom, from fcc Pt (space group Fm-3m, ferromagnetic in LAK, unlike the real metal) and grey As (space group R-3m).", "Magnetism: no moments survive from a start with parallel spins.", "Band gap (LAK): 0.28 eV, indirect, from a point near k = (0.38, 0, 0.36) to R. The least direct gap is 0.96 eV, at R. Here k is in the reciprocal axes of the conventional cell."]}, "run_times": {"this_calculation": ["VASP, LAK single point, 3 runs (12 atoms): from 3.0 min (3×3×3 k-mesh, spin-polarised, light settings) to 4.0 min (128 k-points) on 4 vCPUs (AMD EPYC), summing to 10 min.", "The learned potential PET-OMat, finite-difference Hessian to precondition DFT's relaxation (12 atoms): 8 s on 4 vCPUs (AMD EPYC).", "VASP, LAK relaxation (12 atoms, 54 k-points, 4 steps): 3.3 min on 16 vCPUs (AMD EPYC).", "VASP, LAK single point with band energies (12 atoms, 5×5×5 k-mesh, bands at 85 k-points): 4.9 min on 16 vCPUs (AMD EPYC).", "Together these used 2.9 vCPU-hours."]}}